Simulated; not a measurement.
{"formula": "Hf4Ru3Pd", "space_group": "Pmmm", "property": "plasma frequency and Fermi velocity", "method": {"name": "r²SCAN", "program": "The DFT code and BoltzTraP2 26.3.1", "known_error": "In our tests on 28 metals, its plasma frequencies missed the measured ones by 13% in the median and were mostly too high, most of all in the magnets Fe and FeSn, at 1.7 and 2.6 times the measured."}, "notes": ["BoltzTraP2 interpolated the bands from 632 irreducible k-points. The sums over the Fermi surface are at 300 K, without spin–orbit coupling. The plasma frequency is Drude's, unscreened. All electrons are taken to have one mean free path λ, which isn't calculated. Correlations that make electrons heavier are left out."], "values": {"plasma_frequency_eV": 4.62, "rms_fermi_velocity_1e5_m_per_s": 4.76, "resistivity_times_mean_free_path_1e-16_ohm_m2": 11.9, "lowest_plasma_frequency_eV": 4.41, "highest_plasma_frequency_eV": 4.98, "resistivity_times_mean_free_path_along_best_axis_1e-16_ohm_m2": 10.4, "resistivity_times_mean_free_path_along_worst_axis_1e-16_ohm_m2": 12.9}, "structure": {"cell": {"a": 3.227, "b": 4.617, "c": 9.209}, "sites": [["Hf", "1a", 0, 0, 0], ["Hf", "1c", 0, 0, 0.5], ["Hf", "2r", 0, 0.5, 0.2444], ["Ru", "1f", 0.5, 0.5, 0], ["Ru", "2s", 0.5, 0, 0.2491], ["Pd", "1h", 0.5, 0.5, 0.5]], "relaxed_in": "r²SCAN", "starting_structure": "a calculated one from the Alexandria database"}, "ground_state": {"method": "r²SCAN", "program": "dft", "energy_above_hull_meV_per_atom": 57, "magnetic_order": "none"}, "notes_on_the_results": {"notes": ["The plasma frequency is 4.98 eV along b, 4.45 along a and 4.41 along c, with a root mean square of 4.62. On their own k-mesh, these sums have 0.62 states per eV and atom at the Fermi level.", "The resistivity times λ is 10.4 × 10⁻¹⁶ Ω m² along b, 12.9 along c and 12.9 along a, with a harmonic mean of 11.9."]}, "run_times": {"this_property": ["r²SCAN single point with band energies (8 atoms, 324 k-points, bands at 108 k-points): 32 s on 4 vCPUs (Intel Xeon).", "r²SCAN single point with band energies, 4 runs (8 atoms, 324 k-points): from 12 s (bands at 249 k-points) to 17 s (bands at 320 k-points) on 16 vCPUs, summing to 59 s.", "BoltzTraP2, band interpolation and Boltzmann transport, 3 runs (8 atoms, 6 bands): from 4 s (108 irreducible k-points) to 8 s (632 irreducible k-points) on 4 vCPUs (Intel Xeon), summing to 17 s.", "Together these used 19 vCPU-minutes."]}}